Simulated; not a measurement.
{"material": "amorphous SiO₂/largely crystalline HfO₂ with an oxide layer of 50% Hg and 50% Sn", "family": "dipole layers between amorphous silica and largely crystalline hafnia", "design": {"dopant": "Hg", "codopant": "Sn", "share": 50}, "added_cations_1e14_per_cm2": {"Hg": 3.63, "Sn": 3.63}, "method": "Learned potentials made this structure. NEP89 quenched the two films, and PET-MAD relaxed them, and then, with every mass set to 25 u, melted the middle of the stack at 5000 K, held it at 3200 K for 4.5 ps, cooled it to 1400 K in 9 ps and then to 100 K, and relaxed it. r²SCAN at 500 eV (PAW, Γ point, dipole correction) then relaxed it for up to 12 steps, towards 0.12 eV/Å. Atoms tagged 0 stayed where the potentials put them, and those tagged 2 moved as one body. The undoped stacks' and crystalline oxides' values were calculated beforehand in the DFT code, with the same PAW files. A threshold shift is the vacuum step of a blank, which is the same stack with a layer of HfO₂, less this stack's.", "check_against_measurements": "This method missed its check: for six elements, differences between mean shifts were 0.32 V off, where 0.25 was allowed and predicting no change gives 0.44. That supports a large change's direction, and not its size. The other quantities are unchecked. No measured shift was compared for Hg. No measured shift was compared for Sn.", "limits": "There is no silicon channel, gate metal or fixed charge, and the layer was put at the interface by hand. The potentials have no explicit long-range electrostatics. PET-MAD's energies favour large dipoles more than r²SCAN's do, so it probably exaggerates differences between layers. The slab's free faces can set its gap. The melt's height is fixed by an assumed volume for each oxide, which the added thickness mostly repeats.", "note": "This is one small glass. Its step scatters from glass to glass by 0.6 to 1.2 V, depending on the layer, so only the mean of many is a prediction. A state's shares are as the DFT code divides it among the atoms, and another division would give other shares.", "zero_of_the_shifts": "The blank only adds HfO₂ to HfO₂, which should shift nothing, yet its vacuum step lies 0.26 ± 0.05 V from that of the stack with no layer, for an unknown cause. So the zero of these shifts is unsure by about that much, and those from the blank were mostly more negative than the measured ones.", "threshold_shift_of_all_cells_V": {"mean": -0.387, "standard_error": 0.074, "cells": 104, "mean_from_the_stack_with_no_layer": -0.126}, "r2SCAN": {"vacuum_step_hafnia_less_silica_eV": -1.029, "slab_gap_eV": 2.233, "highest_filled_state_shares": {"O": 0.88, "Si": 0.0, "Hf": 0.04, "Hg": 0.07, "Sn": 0.0}, "lowest_empty_state_shares": {"O": 0.54, "Si": 0.02, "Hf": 0.04, "Hg": 0.33, "Sn": 0.08}, "threshold_shift_V": -0.142, "largest_force_left_eV_per_angstrom": 0.091, "dopants": {"Hg": {"effective_coordination_number": 2.76, "oxygen_bond_angstrom": 2.134, "share_of_its_oxygens_on_Si": 0.18, "share_of_its_oxygens_on_Hf": 0.73}, "Sn": {"effective_coordination_number": 4.37, "oxygen_bond_angstrom": 1.994, "share_of_its_oxygens_on_Si": 0.31, "share_of_its_oxygens_on_Hf": 0.5}}, "Si_O_Si_bridges": 44, "oxygens_on_one_Si": 8, "O_O_bonds": 0}, "structure_from_the_learned_potentials": {"cell_angstrom": [10.5, 10.5, 29.0], "elements": "O O O O O Si Si O O O O O O O Si O O Si O O O Si Si Si Si O O Si O O O Si O Si O O O O O O O Si O O O Si O Si O O Si Si O O Si O Si O O Si Si O O O Si O Si O O Si O Si Hf Hf Hf Hf Hf O O O O Hf O O Hf O Hf Hf Hf O O O O Hf O Hf O O O O O O O O O O O O O O O Hf Hf O Hf O Hf O O O Hf O Hf O O O O Hf O Hf O Hf Hf Hf O O O O O O O O O Hf O O Hg O O O Hg Sn O O Sn O Hg Sn O Sn O O Hg O", "tags": "11101111001111100001111010001011000001101101100001000001001011000110000121212121212221212211122211122221221121121221221211112211111121221221221111111111111111111111", "positions_angstrom": [[9.663, 2.784, 14.401], [2.345, 8.72, 10.734], [2.031, 4.547, 10.012], [6.349, 4.383, 5.683], [6.918, 8.986, 9.197], [3.274, 9.098, 12.045], [1.863, 3.848, 11.478], [2.578, 8.871, 13.477], [3.03, 7.819, 6.035], [0.044, 4.913, 8.413], [10.485, 0.089, 10.092], [8.306, 2.952, 12.131], [10.215, 1.211, 12.409], [8.025, 5.067, 10.651], [9.747, 8.574, 13.94], [4.617, 9.996, 6.204], [5.6, 1.878, 5.689], [1.66, 4.864, 8.47], [2.139, 3.711, 7.437], [2.832, 4.726, 12.444], [7.443, 7.532, 11.329], [7.994, 3.461, 10.62], [2.491, 9.344, 9.236], [7.954, 4.515, 5.947], [6.839, 6.152, 10.726], [3.749, 8.804, 8.384], [10.024, 2.492, 7.369], [2.183, 3.877, 5.816], [6.731, 2.899, 9.81], [4.959, 3.397, 7.762], [8.227, 10.143, 11.297], [9.816, 2.725, 12.773], [3.728, 3.622, 5.386], [8.817, 10.15, 6.083], [9.662, 0.844, 5.352], [1.021, 2.878, 5.221], [1.15, 9.013, 8.382], [3.756, 0.143, 11.79], [6.345, 6.452, 9.206], [2.187, 6.271, 7.874], [0.376, 3.804, 12.166], [3.26, 1.25, 10.694], [5.723, 0.973, 8.162], [9.366, 8.398, 9.709], [2.661, 0.449, 9.422], [6.803, 7.678, 8.234], [1.872, 5.429, 5.408], [10.202, 9.527, 8.866], [5.679, 7.827, 7.065], [10.312, 9.35, 15.333], [5.149, 3.364, 6.135], [10.038, 2.383, 5.741], [9.385, 9.998, 7.584], [8.171, 4.303, 7.562], [5.798, 0.552, 6.58], [4.401, 2.208, 10.112], [9.48, 3.697, 8.311], [8.848, 3.365, 5.201], [10.329, 9.162, 12.53], [4.233, 8.568, 6.87], [7.951, 8.789, 10.446], [9.274, 3.013, 9.743], [7.244, 10.468, 6.2], [8.555, 5.945, 5.43], [9.135, 7.288, 6.15], [2.251, 2.281, 11.416], [5.474, 2.379, 8.938], [8.223, 7.359, 7.509], [0.26, 7.228, 6.328], [1.817, 6.752, 6.363], [8.934, 8.699, 5.348], [9.833, 10.396, 11.58], [0.97, 1.452, 23.363], [5.469, 4.779, 19.673], [3.564, 3.202, 22.278], [10.415, 8.582, 19.717], [8.813, 6.702, 22.255], [9.138, 1.401, 18.036], [2.448, 4.95, 21.982], [9.217, 3.329, 20.094], [7.693, 4.952, 21.97], [2.593, 3.145, 18.483], [4.935, 3.206, 23.751], [7.377, 10.196, 23.788], [6.229, 1.45, 23.374], [1.103, 10.276, 19.83], [3.565, 6.703, 22.275], [7.761, 10.275, 18.247], [8.811, 10.201, 22.254], [2.122, 3.199, 23.799], [7.066, 4.961, 18.153], [9.065, 6.726, 20.11], [3.818, 8.443, 18.177], [6.23, 4.951, 23.371], [10.179, 3.201, 23.73], [0.974, 4.949, 23.365], [3.866, 1.379, 18.168], [1.817, 4.979, 18.255], [2.046, 6.993, 16.315], [4.974, 1.458, 21.793], [4.975, 8.452, 21.791], [7.378, 6.702, 23.786], [2.12, 6.702, 23.792], [3.823, 10.187, 20.106], [7.694, 8.451, 21.967], [10.222, 1.455, 21.773], [9.06, 10.244, 20.093], [6.358, 6.681, 19.807], [10.222, 8.456, 21.775], [1.122, 3.199, 19.869], [2.669, 10.008, 16.301], [6.231, 8.449, 23.37], [7.891, 6.797, 18.369], [7.378, 3.203, 23.788], [0.974, 8.453, 23.362], [3.857, 6.586, 19.995], [3.563, 10.205, 22.274], [4.934, 10.205, 23.746], [1.189, 8.477, 18.074], [2.119, 10.202, 23.795], [2.588, 10.174, 18.356], [6.346, 1.516, 17.872], [5.269, 1.449, 19.757], [6.359, 10.222, 19.782], [10.18, 6.703, 23.729], [4.934, 6.703, 23.751], [3.794, 3.161, 20.154], [5.247, 8.412, 19.629], [10.296, 7.137, 14.477], [2.47, 6.871, 18.503], [1.115, 6.809, 19.996], [0.061, 5.036, 19.656], [8.811, 3.202, 22.255], [10.414, 1.525, 19.667], [2.446, 1.454, 21.98], [10.222, 4.95, 21.777], [9.199, 8.628, 18.071], [2.449, 8.455, 21.982], [4.972, 4.956, 21.792], [5.731, 2.885, 15.024], [10.178, 10.207, 23.728], [7.693, 1.451, 21.976], [9.892, 5.935, 17.839], [10.363, 7.469, 16.48], [6.613, 8.44, 18.009], [5.717, 5.441, 11.656], [8.102, 3.224, 17.981], [7.634, 10.312, 16.269], [5.176, 8.694, 15.149], [4.489, 8.01, 11.909], [7.698, 2.746, 14.835], [3.241, 8.365, 15.302], [6.375, 3.095, 20.071], [2.967, 2.918, 16.232], [4.946, 2.438, 16.733], [8.136, 8.699, 13.873], [3.153, 4.709, 15.314], [7.06, 8.598, 15.542], [4.533, 4.093, 17.932], [4.146, 6.189, 12.501], [1.311, 1.498, 17.974], [3.851, 6.416, 14.433], [0.404, 0.708, 16.131], [8.183, 7.106, 16.279]]}, "structure_after_r2SCAN": {"cell_angstrom": [10.5, 10.5, 29.0], "elements": "O O O O O Si Si O O O O O O O Si O O Si O O O Si Si Si Si O O Si O O O Si O Si O O O O O O O Si O O O Si O Si O O Si Si O O Si O Si O O Si Si O O O Si O Si O O Si O Si Hf Hf Hf Hf Hf O O O O Hf O O Hf O Hf Hf Hf O O O O Hf O Hf O O O O O O O O O O O O O O O Hf Hf O Hf O Hf O O O Hf O Hf O O O O Hf O Hf O Hf Hf Hf O O O O O O O O O Hf O O Hg O O O Hg Sn O O Sn O Hg Sn O Sn O O Hg O", "tags": "11101111001111100001111010001011000001101101100001000001001011000110000121212121212221212211122211122221221121121221221211112211111121221221221111111111111111111111", "positions_angstrom": [[9.638, 2.723, 14.407], [2.327, 8.788, 10.711], [2.022, 4.582, 10.016], [6.349, 4.383, 5.683], [6.908, 9.003, 9.167], [3.247, 9.197, 12.01], [1.862, 3.923, 11.499], [2.484, 9.031, 13.408], [3.03, 7.819, 6.035], [0.044, 4.913, 8.413], [10.475, 0.154, 10.022], [8.295, 3.022, 12.154], [10.205, 1.295, 12.321], [8.001, 5.108, 10.671], [9.615, 8.776, 13.842], [4.617, 9.996, 6.204], [5.6, 1.878, 5.689], [1.66, 4.864, 8.47], [2.139, 3.711, 7.437], [2.819, 4.852, 12.434], [7.437, 7.598, 11.325], [7.983, 3.504, 10.631], [2.492, 9.389, 9.213], [7.954, 4.515, 5.947], [6.831, 6.208, 10.747], [3.749, 8.804, 8.384], [10.024, 2.492, 7.369], [2.183, 3.877, 5.816], [6.74, 2.91, 9.814], [4.959, 3.397, 7.762], [8.192, 10.252, 11.183], [9.806, 2.779, 12.772], [3.728, 3.622, 5.386], [8.817, 10.15, 6.083], [9.662, 0.844, 5.352], [1.021, 2.878, 5.221], [1.15, 9.013, 8.382], [3.751, 0.225, 11.746], [6.337, 6.472, 9.22], [2.187, 6.271, 7.874], [0.385, 3.87, 12.224], [3.24, 1.322, 10.661], [5.723, 0.973, 8.162], [9.361, 8.423, 9.722], [2.655, 0.501, 9.387], [6.803, 7.678, 8.234], [1.872, 5.429, 5.408], [10.202, 9.527, 8.866], [5.679, 7.827, 7.065], [10.168, 9.599, 15.202], [5.149, 3.364, 6.135], [10.038, 2.383, 5.741], [9.385, 9.998, 7.584], [8.171, 4.303, 7.562], [5.798, 0.552, 6.58], [4.393, 2.265, 10.09], [9.48, 3.697, 8.311], [8.848, 3.365, 5.201], [10.26, 9.251, 12.426], [4.233, 8.568, 6.87], [7.934, 8.843, 10.421], [9.269, 3.053, 9.761], [7.244, 10.468, 6.2], [8.555, 5.945, 5.43], [9.135, 7.288, 6.15], [2.249, 2.356, 11.406], [5.485, 2.388, 8.934], [8.223, 7.359, 7.509], [0.26, 7.228, 6.328], [1.817, 6.752, 6.363], [8.934, 8.699, 5.348], [9.795, 10.494, 11.492], [0.789, 1.847, 23.187], [5.288, 5.154, 19.494], [3.384, 3.598, 22.102], [10.239, 8.95, 19.554], [8.632, 7.097, 22.078], [8.958, 1.799, 17.846], [2.267, 5.346, 21.806], [9.042, 3.728, 19.903], [7.512, 5.348, 21.794], [2.411, 3.499, 18.308], [4.754, 3.602, 23.575], [7.196, 10.592, 23.612], [6.048, 1.846, 23.198], [0.921, 10.653, 19.67], [3.384, 7.099, 22.099], [7.595, 10.67, 18.095], [8.63, 10.597, 22.078], [1.941, 3.595, 23.623], [6.869, 5.354, 17.984], [8.881, 7.128, 19.943], [3.652, 8.813, 17.969], [6.049, 5.347, 23.195], [9.999, 3.597, 23.554], [0.793, 5.345, 23.189], [3.69, 1.736, 18.017], [1.652, 5.344, 18.106], [1.926, 7.321, 16.189], [4.794, 1.854, 21.616], [4.794, 8.848, 21.615], [7.198, 7.098, 23.61], [1.939, 7.098, 23.615], [3.644, 10.549, 19.923], [7.513, 8.847, 21.791], [10.041, 1.851, 21.597], [8.878, 10.645, 19.899], [6.168, 7.081, 19.631], [10.042, 8.851, 21.599], [0.956, 3.551, 19.702], [2.47, 10.39, 16.136], [6.05, 8.845, 23.194], [7.705, 7.179, 18.222], [7.197, 3.598, 23.612], [0.793, 8.848, 23.186], [3.684, 6.982, 19.834], [3.382, 10.6, 22.098], [4.753, 10.6, 23.57], [1.022, 8.83, 17.919], [1.938, 10.598, 23.619], [2.388, 10.548, 18.198], [6.167, 1.847, 17.711], [5.104, 1.828, 19.591], [6.195, 10.603, 19.635], [10.0, 7.098, 23.553], [4.753, 7.099, 23.575], [3.626, 3.56, 19.97], [5.068, 8.813, 19.449], [10.118, 7.336, 14.391], [2.303, 7.231, 18.37], [0.936, 7.184, 19.841], [-0.104, 5.388, 19.503], [8.63, 3.598, 22.079], [10.229, 1.9, 19.481], [2.266, 1.85, 21.804], [10.041, 5.346, 21.601], [9.024, 8.988, 17.914], [2.268, 8.851, 21.805], [4.792, 5.352, 21.616], [5.633, 2.968, 14.861], [9.997, 10.603, 23.552], [7.512, 1.847, 21.8], [9.701, 6.262, 17.702], [10.202, 7.776, 16.357], [6.443, 8.853, 17.826], [5.701, 5.535, 11.689], [7.913, 3.623, 17.793], [7.533, 10.718, 16.073], [5.039, 9.112, 15.041], [4.47, 8.122, 11.892], [7.608, 2.614, 14.822], [3.129, 8.711, 15.261], [6.206, 3.48, 19.874], [2.762, 3.233, 16.091], [4.75, 2.755, 16.564], [8.014, 8.987, 13.741], [3.005, 5.064, 15.28], [6.93, 8.981, 15.406], [4.371, 4.438, 17.731], [4.138, 6.313, 12.513], [1.128, 1.841, 17.804], [3.857, 6.696, 14.412], [0.281, 1.075, 15.859], [8.008, 7.472, 16.144]]}, "run_times": ["melt and quench of 2 cells with the learned potential PET-MAD, 64 runs (164 atoms): 2,399 to 5,592 s each on 4 vCPUs (AMD EPYC, Intel Xeon).", "r²SCAN relaxation, 123 runs (164 atoms): 128 to 1,615 s each on 16 vCPUs (AMD EPYC, Intel Xeon).", "HSE06 single point, 4 runs (164 atoms): 412 to 1,012 s each on 16 vCPUs (AMD EPYC, Intel Xeon)."]}